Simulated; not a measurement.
{"property": "core-level binding energies and their shifts (XPS)", "surface": "bare Ge(100), with buckled dimers (p(2×2))", "species": "What this step leaves on the surface.", "step": "Dissociative adsorption, on bare Ge(100), with buckled dimers (p(2×2)): N₂H₄ dissociates at a bond to H", "equation": "N₂H₄ → NHNH₂* + H*", "notation": "A star marks what is bound to the surface.", "molecules": ["N₂H₄, hydrazine"], "structure_from": "r²SCAN+rVV10 in our DFT code relaxed it, after a search with a learned potential. In that functional the step's energy is -1.47 eV, where a negative one is downhill. That doesn't show that the step occurs, and the product may have lower forms.", "series": ["Core levels after a step on several surfaces: N₂H₄ dissociates at a bond to H, changing the surface", "Core levels after a step on bare Ge(100), with buckled dimers (p(2×2)): HY dissociates at a bond to H, changing the molecule HY"], "slab": "The slab was cut from the bulk crystal, with 7 atomic layers and an H-capped back. The lowest 2 layers and their H are held. Here its cell has 56 Ge, 20 H and 2 N in all, on 1.28 nm², which makes 0.78 of the added species per nm². The p(2×2) buckling stands in for the real face's closely related c(4×2).", "definition": "A binding energy is the energy that takes one electron out of that atom's core shell, with the other electrons relaxed and the nuclei held, as in the main line of an X-ray photoelectron spectrum (XPS). It counts from the clean face's vacuum level, with the substrate's own lines held where they are on the clean face, as spectra are aligned in practice. A measured spectrum counts from the sample's Fermi level, and so lies several eV lower, so it's the distances between the lines here, the substrate's included, that compare with one. A shift is this line less the other, so that a positive one is a higher binding energy. Its initial-state part is the change in the depth of the shell's Kohn–Sham level without a hole, and its final-state part is the rest, which is negative where the hole is better screened. Satellites, multiplets and vibrations are left out.", "method": "Plane-wave PAW DFT in VASP 6.6.1, in r²SCAN, HSE06 and PBEsol, all on that one structure, with a cutoff of 450 eV, real-space projectors, Gaussian smearing of 0.05 eV, a shifted 2×2 mesh, and the Coulomb kernel cut off across the vacuum. The PAW files are Ge_d, H and N_GW. Each energy is the difference of two self-consistent total energies, with and without the hole (ΔSCF). The hole is spherical and has no spin, and the rest of the core is frozen. The runs have no spin. The electron leaves the slab. Our own classical correction turns the thin slab, with a hole in every cell, into a thick solid with one hole. It treats the hole as a charge in a layered dielectric (after Komsa and Pasquarello, Phys. Rev. Lett. 110, 095505, 2013), whose permittivity is the slab's own answer to a field in r²SCAN. With a hole the bands' fillings are held, with few or no empty bands, so VASP's warnings of too few bands and of their order are expected. The energy is minimised until a step gains under 3 meV, or for at most 16 steps (twice, if those still gain over 30), in PBEsol from the ground state's orbitals, and then in each other functional from the last one's. That aims at the state which grows out of the ground state, though where the hole pulls an empty level down, electrons can drift into it. Ge's 3d shell is in the valence, so a hole in its 3p shell stands in for one in 3d. HSE06 took one point of that mesh, plus r²SCAN's change from there to the whole mesh. Charges are Bader's, from critic2, and count the hole's own. They're only a rough guide to a shift, since a hole makes its atom's basin swell, and the border between two atoms of one element moves easily. So a species' gain of Bader electrons overstates what the hole draws from the slab, most of all where its atom is bonded to the surface. A bond here is a distance within about 0.4 Å of the sum of two covalent radii.", "scale": "The calculation gives only differences, so each functional is made to match one measured line of each element, which no shift depends on: N 1s at 405.52 eV in NH3 gas (as given by Jana and Herbert, 2023); Ge 3d5/2 at 36.85 eV in GeH4 gas (our estimate from the unresolved doublet's 36.9 eV in Perry and Jolly, 1973, on a later calibration).", "known_errors": "Our lab check was on bare and ended faces of Si, Ge, diamond and SiC, small organic molecules on Si and Ge, and bare III–V faces. r²SCAN missed 31 measured shifts between two lines of one element in one sample by 0.12 eV on average, or 25% of their mean size (HSE06 by 0.12 eV and PBEsol by 0.14 eV), and by 0.6 at most, and had the right sign in 24 of the 25 of 0.2 eV or more. It missed 6 distances between lines of unlike elements by 0.17 eV on average, or 0.06% (HSE06 by 0.16 eV and PBEsol by 0.24 eV), and by 0.3 at most. In a change of those from one species or surface to another it missed by 0.23 eV, or 25% of the changes' mean size. That met our own marks. On the molecules by which we chose the PAW files, r²SCAN's shifts differed on average from those of all-electron PySCF, whose whole core relaxes, by 0.04 eV for N (1%; 8 molecules; 0.02 eV in the final-state part alone) and 0.04 eV for Ge (1%; 5 molecules; 0.10 eV in the final-state part alone). In tests on a few insulators and semiconductors, a line moved by 0.03 eV on average and 0.16 at most with the holes twice as far apart, at the same coverage (21 holes, in PBEsol); by 0.03 eV on average and 0.10 at most with a thicker slab (9 holes, in PBEsol); by 0.01 eV on average and 0.08 at most with a finer k-mesh (15 holes, in PBEsol); by 0.03 eV on average and 0.13 at most with a cutoff of 600 eV and exact projectors (9 holes, in r²SCAN). No shift of a surface species from a free molecule was checked against measurements, and such a one also has the error of the face's vacuum level. The lines are for this coverage, and include the field of the species in the other cells. In three PBEsol tests outside metals, a quarter of the coverage moved a line by 0.14 to 0.37 eV, or 14 to 27% of the species' change to the vacuum level. A line also depends on its structure: bonds 0.02 Å shorter moved one molecule's Hf 4f by 0.22 eV.", "substrate": {"about": "Its own lines are of a hole on one atom near the clean slab's middle, which is only 4 Å under its outermost atoms, moved by their initial-state shifts to the mean of that element's atoms there.", "binding_energy_eV": {"Ge 3d5/2": {"r²SCAN": 33.8, "HSE06": 33.82, "PBEsol": 33.82}}, "standard_deviation_of_those_atoms'_levels_in_r²SCAN_eV": {"Ge": 0.07}, "electronic_permittivity_in_the_slab's_middle_in_r²SCAN": 17.9, "change_of_the_vacuum_level_from_the_clean_face's_in_r²SCAN_eV": -0.67}, "lines": [{"line": "N 1s", "atom": "N1", "which_is": "N in H3N2, bonded to H and N, and to Ge of the surface", "atoms_like_it_with_itself": 1, "bond_lengths_ang": {"H": [1.02], "N": [1.45], "surface Ge": [1.94]}, "height_over_the_clean_face's_outermost_heavy_atom_ang": 1.2, "binding_energy_eV": {"r²SCAN": 404.09, "HSE06": 404.11, "PBEsol": 404.09}, "shifts": [{"from": "free N2H4's N bonded to 2 H and N", "eV": {"r²SCAN": -1.87, "HSE06": -1.89, "PBEsol": -1.91}, "initial-state_part_in_r²SCAN_eV": 1.45, "final-state_part_in_r²SCAN_eV": -3.32}], "in_r²SCAN": {"bader_charge_without_and_with_the_hole_e": [-0.89, -0.85], "species'_gain_of_bader_electrons_with_the_hole": 0.42, "correction_for_the_hole's_images_already_included_eV": 2.41}}, {"line": "N 1s", "atom": "N2", "which_is": "N in H3N2, bonded to 2 H and N, and to Ge of the surface", "atoms_like_it_with_itself": 1, "bond_lengths_ang": {"H": [1.02, 1.02], "N": [1.45], "surface Ge": [2.16]}, "height_over_the_clean_face's_outermost_heavy_atom_ang": 1.3, "binding_energy_eV": {"r²SCAN": 406.04, "HSE06": 406.06, "PBEsol": 405.97}, "shifts": [{"from": "free N2H4's N bonded to 2 H and N", "eV": {"r²SCAN": 0.08, "HSE06": 0.07, "PBEsol": -0.03}, "initial-state_part_in_r²SCAN_eV": 3.31, "final-state_part_in_r²SCAN_eV": -3.23}], "in_r²SCAN": {"bader_charge_without_and_with_the_hole_e": [-0.86, -0.98], "species'_gain_of_bader_electrons_with_the_hole": 0.39, "correction_for_the_hole's_images_already_included_eV": 2.39}}, {"line": "Ge 3d5/2", "atom": "Ge3", "which_is": "surface Ge bonded to 3 Ge, and to N of the species", "atoms_like_it_with_itself": 2, "bond_lengths_ang": {"Ge": [2.44, 2.45, 2.46], "species N": [1.94]}, "height_over_the_clean_face's_outermost_heavy_atom_ang": -0.7, "binding_energy_eV": {"r²SCAN": 34.22, "HSE06": 34.28, "PBEsol": 34.19}, "shifts": [{"from": "the substrate's own line", "eV": {"r²SCAN": 0.42, "HSE06": 0.46, "PBEsol": 0.36}, "initial-state_part_in_r²SCAN_eV": 0.27, "final-state_part_in_r²SCAN_eV": 0.15}], "in_r²SCAN": {"bader_charge_without_and_with_the_hole_e": [0.44, 0.2], "range_of_the_like_atoms'_initial-state_shifts_from_this_one_eV": [0.0, 0.09], "correction_for_the_hole's_images_already_included_eV": 2.15}}, {"line": "Ge 3d5/2", "atom": "Ge4", "which_is": "surface Ge bonded to H and 3 Ge", "atoms_like_it_with_itself": 1, "bond_lengths_ang": {"H": [1.55], "Ge": [2.45, 2.46, 2.58]}, "height_over_the_clean_face's_outermost_heavy_atom_ang": -0.4, "binding_energy_eV": {"r²SCAN": 33.61, "HSE06": 33.63, "PBEsol": 33.63}, "shifts": [{"from": "the substrate's own line", "eV": {"r²SCAN": -0.19, "HSE06": -0.2, "PBEsol": -0.19}, "initial-state_part_in_r²SCAN_eV": -0.34, "final-state_part_in_r²SCAN_eV": 0.15}], "in_r²SCAN": {"bader_charge_without_and_with_the_hole_e": [0.24, -0.02], "correction_for_the_hole's_images_already_included_eV": 2.16}}], "agreement_of_the_functionals": {"shifts_whose_sign_they_agree_on": 3, "shifts_whose_sign_they_disagree_on": 0, "other_shifts_within_0.1_eV_of_zero_in_one_or_more": 1, "their_mean_span": "0.07 eV, or 10% of the shifts' mean size"}, "clean_face's_top_atoms'_binding_energies_in_r²SCAN_eV": ["Ge bonded to 3 Ge, 0.0 Å deep: 33.29", "Ge bonded to 4 Ge, 1.6 Å deep: 33.65", "Ge bonded to 3 Ge, 0.8 Å deep: 33.86"], "structure": {"about": "In Å, with z along the outward normal. The atoms with lines are numbered, and the rest of the species and the slab's nearest atoms follow.", "cell_ang": [[11.313, 0.0, 0.0], [0.0, 11.313, 0.0], [0.0, 0.0, 22.0]], "atoms": ["N1 0.00 0.00 0.00", "N2 -1.19 0.81 0.03", "Ge3 0.28 -0.41 -1.88", "Ge4 -2.56 -3.25 -1.59", "H -0.12 -0.79 0.63", "H -1.06 1.60 0.67", "H -2.03 0.30 0.31", "H -2.02 -3.73 -0.22", "Ge -1.45 1.33 -2.05", "Ge 2.30 0.49 -2.91", "Ge -0.67 -2.42 -2.90", "Ge -3.49 -5.18 -2.82", "Ge -4.32 -1.42 -1.16", "Ge 0.87 1.86 -4.45", "Ge -1.97 -1.02 -4.45", "Ge -3.45 0.20 -2.89"]}, "run_times": ["the ground state of a slab in VASP, in PBEsol and then r²SCAN, with its answer to a field (78 atoms): 806 s on 16 vCPUs (AMD EPYC).", "the ground state of a slab in VASP, in PBEsol and then r²SCAN and then HSE06 (78 atoms): 1,818 s on 16 vCPUs (Intel Xeon).", "a core hole of a slab in VASP, in PBEsol and then r²SCAN, 4 runs (78 atoms): 655 to 737 s each on 16 vCPUs (AMD EPYC).", "a core hole of a slab in VASP, in PBEsol and then r²SCAN and then HSE06, 4 runs (78 atoms): 1,259 to 2,043 s each on 16 vCPUs (AMD EPYC, Intel Xeon)."]}